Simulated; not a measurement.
{"formula": "Ta2Al", "space_group": "P4_2/mnm", "property": "relaxed structure and ground state", "method": {"name": "r²SCAN+D3", "program": "dft", "in_general": "The crystal is relaxed with density functional theory in a plane-wave PAW code, using r²SCAN+D3, with spin. That is r²SCAN, a meta-GGA functional, with the D3(BJ) correction for dispersion forces. DFT starts from a learned potential's guess (PET-MAD or PET-OMat) where that lies near the starting structure, and from the starting structure too where the guess goes far. A few collinear magnetic orders are tried wherever a moment survives, and the relaxation keeps the starting symmetry unless such an order lowers it. All this is at 0 K, for perfectly ordered crystals, without zero-point energy, spin–orbit coupling or a Hubbard U. D3 adds an attraction between pairs of atoms, whose strength goes by their elements and their numbers of neighbours. It is used with Becke–Johnson damping and without its three-body term. D4 has one, but its pair terms differ too, since they depend on charges and have other fitted numbers. In the binding between layers, chains or molecules, that difference outweighed the triples in about half of 38 crystals that we compared. For some elements the pairs' strength can change abruptly with the number of neighbours, which put steps of up to 75 meV per atom in the energies of their measured crystals as we scaled the cells. Such steps turned up with Cr, Mn, Fe, Co, Ni, Ge, Mo, Tc, Ru, Pd, In, Sn, W, Re, Tl and Pb, though seldom with some of them."}, "values": {"volume_Å3_per_atom": 16.73, "density_g_per_cm3": 12.86, "formation_energy_eV_per_atom": -0.304, "band_gap_eV": 0.0, "magnetic_order": "none"}, "structure": {"cell": {"a": 9.859, "c": 5.164}, "sites": [["Ta", "4f", 0.3978, 0.3978, 0], ["Ta", "8i", 0.1291, 0.4644, 0], ["Ta", "8j", 0.1815, 0.1815, 0.2518], ["Al", "2a", 0, 0, 0], ["Al", "8i", 0.0664, 0.7379, 0]], "relaxed_in": "r²SCAN+D3", "starting_structure": "a calculated one from the Materials Project", "before_relaxation": {"space_group": "P4_2/mnm", "cell": {"a": 9.905, "c": 5.195}, "sites": [["Ta", "4f", 0.398, 0.398, 0], ["Ta", "8i", 0.1292, 0.4642, 0], ["Ta", "8j", 0.1814, 0.1814, 0.2518], ["Al", "2a", 0, 0, 0], ["Al", "8i", 0.0664, 0.7376, 0]]}}, "notes_on_the_results": {"notes": ["Relaxed Ta₂Al: space group P4_2/mnm, 30 atoms in the primitive cell, 16.73 Å³ per atom, 12.86 g/cm³", "Neighbours: Ta1 has 9 Ta at 2.73 to 3.28 Å and 6 Al (2 at 2.95 and 4 at 3.05 Å). Ta2 has 10 Ta (2 at 2.64 to 2.73 and 8 at 3.12 to 3.19 Å) and 4 Al (2 at 2.77 and 2 at 2.81 Å). Ta3 has 9 Ta (2 at 2.56 to 2.60 and 7 at 3.12 to 3.28 Å) and 5 Al (1 at 2.84, 2 at 2.85 and 2 at 2.88 Å). Al1 has 4 Al at 2.67 Å and 8 Ta (4 at 2.84 and 4 at 2.95 Å) [icosahedron]. Al2 has 2 Al at 2.67 and 2.73 Å and 10 Ta at 2.77 to 3.05 Å [icosahedron].", "Formation energy: −0.304 eV per atom, from bcc Ta (space group Im-3m) and fcc Al (space group Fm-3m).", "Magnetism: no moments. No lower state came from starting with parallel or opposed spins.", "Band gap (r²SCAN+D3): none, so it is a metal. The density of states at the Fermi level, averaged over about 0.1 eV, is 0.51 per eV per atom."]}, "run_times": {"this_calculation": ["The learned potential PET-MAD, first guess at the structure, which DFT may not use (30 atoms): 12 s on 4 vCPUs (Intel Xeon).", "r²SCAN+D3 single point, 2 runs (30 atoms): 32 s (72 k-points, light settings) and 61 s (24 k-points, spin-polarised) on 4 vCPUs (Intel Xeon).", "r²SCAN+D3 single point, 10 runs: from 12 s (30 atoms, 180 k-points) to 2.6 min (60 atoms, 36 k-points, spin-polarised, light settings) on 16 vCPUs, summing to 5.7 min.", "r²SCAN+D3 relaxation (30 atoms, 72 k-points, 5 steps): 29 s on 16 vCPUs (Intel Xeon).", "r²SCAN+D3 single point with band energies (30 atoms, 80 k-points, bands at 72 k-points): 35 s on 16 vCPUs (AMD EPYC).", "s-dftd3, D3 dispersion energies at several volumes (30 atoms): 1 s on 4 vCPUs (AMD EPYC).", "Together these used 1.9 vCPU-hours."]}}